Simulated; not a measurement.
{"formula": "TaHPo2", "space_group": "R3m", "property": "refractive index and optical absorption", "method": {"name": "r²SCAN with spin–orbit coupling, by independent particles, with the shift that would give HSE06's gap without the coupling, and without excitons, local fields or phonons", "program": "dft", "known_error": "In our tests it missed 15 measured gaps of compounds of Tl, Pb or Bi by 0.4 eV on average, mostly too low, and eight refractive indices were 4% too high."}, "notes": ["Each transition is smeared by 0.1 eV, which limits how well an onset is placed.", "Local fields would lower the index and the absorption most for light polarised perpendicular to its layers. In our tests on four layered semiconductors, that index less the one within the layers was 0.2 to 0.6 too high, so a large birefringence may be half the real one, and a small one many times too small or of the wrong sign.", "The remaining notes are on the crystal's structure and ground state.", "Nearly all the compounds of Po from which the hull is built are copies of like elements' compounds, so a missing competing phase is likelier than usual.", "Without spin–orbit coupling, the gap in r²SCAN+rVV10 of a compound of Pb, Bi or Po can be far wider than the real one, as it is in PbTe and Bi₂Te₃.", "With spin–orbit coupling a gap in r²SCAN+rVV10 is usually too narrow, so it needn't be nearer the real one than the gap without."], "caution": "Some of these results are doubtful; see the notes after them.", "values": {"refractive_index_at_long_wavelengths": 3.85, "electronic_permittivity": 14.8, "refractive_index_at_589_nm": 4.77, "refractive_index_at_589_nm_by_polarisation": {"across c": 5.19, "along c": 3.79}, "birefringence_at_long_wavelengths": 0.429, "birefringence_at_589_nm": 1.402, "abbe_number": null, "onset_of_direct_absorption_at_1_per_μm_eV": 1.45, "onset_above_band_gap_eV": 0.46, "onset_of_direct_absorption_at_10_per_μm_eV": 1.73, "direct_absorption_at_589_nm_per_μm": 22, "efficiency_of_an_ideal_solar_cell_0.5_μm_thick_by_direct_absorption_percent": 19.5}, "structure": {"cell": {"a": 3.674, "c": 22.647}, "sites": [["Ta", "3a", 0, 0, 0], ["H", "3a", 0, 0, 0.3331], ["Po", "3a", 0, 0, 0.5782], ["Po", "3a", 0, 0, 0.7549]], "relaxed_in": "r²SCAN+rVV10", "starting_structure": "a guess, made by putting other elements into another crystal's structure, with its cell estimated from like compounds, by learned potentials and a fit to DFT's volumes"}, "ground_state": {"method": "r²SCAN+rVV10", "program": "dft", "energy_above_hull_meV_per_atom": 0, "magnetic_order": "none"}, "notes_on_the_results": {"notes": ["Every transition is moved up by 0.31 eV, which without the coupling would make the least direct gap 1.89 eV, as in HSE06. The coupling narrows r²SCAN's least direct gap by 0.45 eV, to 1.13 eV, which the shift makes 1.44 eV. It narrows r²SCAN's band gap by 0.39 eV, and the same change turns the 1.38 eV in HSE06 into 1.00 eV.", "The polarisations' onsets lie close together: their spread, from where one reaches 1 per μm to where all do, is 0.02 eV.", "Up to 8 eV, the mean ε₂, smoothed by 0.1 eV, has peaks of 22 at 2.6 eV and 17 at 4.0 eV.", "Light of 589 nm lies above the direct gap, so the index there is the real part of a complex one, which we haven't tested and which can change fast with the wavelength. The mean index rises by 0.1129 from 656 to 486 nm, for an Abbe number of 33.4, which doesn't count, since the crystal absorbs at or near those wavelengths.", "Sunlight (AM1.5G) offers 48.4 mA/cm² above the band gap of 1.00 eV, of which a film 500 nm thick on a mirror, with no reflection at its front, absorbs 30.5 by direct transitions. With only the radiative loss of a perfect absorber with that gap, a film's efficiency would be 19.5%. With so indirect a gap a real film also absorbs with a phonon's help, as silicon does, and could be far more efficient.", "Without the coupling, by the same functional and shift, absorption would reach 1 per μm at 1.89 eV, which is 0.51 eV above its band gap of 1.38 eV; at 589 nm the absorption would be 9.1 per μm and the index 4.63; a film's efficiency would be 16.8%."]}, "run_times": {"this_property": ["r²SCAN single point, 2 runs (4 atoms): 5 s (100 k-points) and 13 s (400 k-points) on 4 vCPUs (Intel Xeon).", "r²SCAN single point with band energies, 3 runs (4 atoms, 100 k-points): from 13 s (bands at 48 k-points) to 17 s (bands at 73 k-points) on 4 vCPUs (Intel Xeon), summing to 46 s.", "HSE06 single point with band energies (4 atoms, 200 k-points, bands at 4 k-points): 39 s on 16 vCPUs (Intel Xeon).", "r²SCAN+SOC single point with band energies (4 atoms, 100 k-points, with a search for the band edges over many further k-points): 26 s on 16 vCPUs (Intel Xeon).", "r²SCAN+SOC single point with independent-particle optics (4 atoms, 400 k-points, 25,600-point k-mesh for the optics, 46 empty bands): 29 min on 16 vCPUs (Intel Xeon).", "r²SCAN single point with independent-particle optics (4 atoms, 400 k-points, 25,600-point k-mesh for the optics, 23 empty bands): 3.2 min on 16 vCPUs (Intel Xeon).", "r²SCAN single point with independent-particle optics (4 atoms, 242 k-points, 23 empty bands, k·p interpolation between the k-points): 11 min on 4 vCPUs (Intel Xeon).", "Together these used 9.6 vCPU-hours."]}}